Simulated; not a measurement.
{"property": "capture of carriers at a defect's level", "host": "α-Al₂O₃", "formula": "Al2O3", "space_group": "R-3c", "defect": "P on a site of O", "symbol": "P_O", "level": "(+2/+1)", "series": ["Capture at the levels of P_O in α-Al₂O₃", "Capture at the (+2/+1) level of P_O in α-Al₂O₃, alone and with a neighbouring defect", "Capture at the (+2/+1) level of defects on a site of O in α-Al₂O₃", "Capture at the (+2/+1) level of P on an anion's site, in several hosts"], "method": "Every value is calculated by DFT, and not measured, in our plane-wave PAW DFT code. Each is under its method's name: the screened hybrid HSE06; DD-r²SCAN, which is r²SCAN with a share of 1/ε∞ = 0.322 of unscreened exact exchange; the middle-range hybrid HISS; or plain r²SCAN, whose gap is too narrow. The cell has 190 sites, on r²SCAN's lattice, with one mean-value k-point and smooth cutoffs centred on 510 eV (HSE06 and HISS) and 540 eV (DD-r²SCAN and r²SCAN). Each charge's start came from a search of many sites, shapes and spins in r²SCAN and HSE06. HSE06 relaxed those starts. To find two states that a downhill path joins, one charge's structure is then given the other charge and relaxed. Each method relaxed both states at those spins, and followed each along the line through the minima, with closed shells kept unpolarised. Lower electronic states were searched for at both minima's structures, and not at the other points. The points take a looser SCF tolerance than the default, which moved a test's energy by under 0.2 meV. Where the carrier leaves its orbital on the defect, the difference of the two curves is extended as a straight line. Levels have Kumagai and Oba's correction (Phys. Rev. B 89, 195205), and count from that method's own band edges. The ions beyond the cell are added, as a second vibration that a point charge displaces, to the relaxation energies, Huang–Rhys factors, light, barriers and cross-sections. Cross-sections follow Alkauskas, Yan and Van de Walle (Phys. Rev. B 90, 075202), on each method's anharmonic curves. All take HSE06's electron–phonon coupling with the bands within 26 meV of the edge, uncorrected for the cell's charge, and a point charge's Sommerfeld factor at HSE06's harmonic mean mass. That analysis is by our own code. There is no spin–orbit coupling, dispersion term, vibrational entropy or narrowing of the gap by vibrations.", "lab_check": {"result": "This kind missed most of the marks that were set before it was compared with measurements. Only its levels passed. The figures are HSE06's, mostly for Si, Ge and GaN, and no gate oxide or silicon nitride was checked.", "levels": "Passed in HSE06 and DD-r²SCAN, and missed in the other two. 55 of 57 were found, and missed by 0.13 eV on average (10% of the gap), and by up to 0.67. DD-r²SCAN's missed by 0.13, HISS's by 0.18 and r²SCAN's by 0.28. Differences within a host missed by 0.14 eV, which is 90% of their mean size, though those over 0.2 eV had the right sign in 93% of pairs. The only three in oxides (Ga₂O₃ and ZnO) were all about 0.4 eV too shallow (34 to 71% of their depth). HSE06's gaps of GaN and AlN are 8% too narrow, and the other hybrids' 5 to 16% too wide. Oxides' gaps may be further off.", "relaxation_energies": "Missed. 20 were too large by 0.17 eV on average (53% of the measured mean), as an offset and not a factor, and the other hybrids' were larger still. In GaN about 0.07 eV of that comes from how the measured ones are defined. Changes within a host were good to 28%, and those over 0.1 eV had the right sign in 96% of pairs. Ten phonon energies were 37% too low, largely as they leave out the ions beyond the cell.", "light": "Missed. All 16 energies were too low, by 0.45 eV on average (17%; DD-r²SCAN's missed by 12% and HISS's by 11%) and by up to 1.3 in ZnO, though changes over 0.2 eV within a host all had the right sign. Ten widths in GaN were within 11% on average, but their order was unreliable.", "cross_sections": "Missed badly. 30 of 44 got a value. The 16 that release under three times their relaxation energy were off by a median factor of 10, and by up to 10⁵. The other 14 were off by a median factor of about 6,000, and by up to 10¹⁰ or more, nearly all too low, as were all 7 at attractive centres.", "barriers": "Missed. The cross-sections' own had a value for only 11, which missed by 0.02 eV on average, or as much as their size. Of the 16 classical barriers on the curves, 8 were under 0.1 eV, and the rest were 0.12 to 2.3 eV. So a high barrier or a small cross-section here doesn't show that the real capture is slow."}, "known_error": "A random sample, of 69 levels of 25 defects, was repeated in HSE06 in a cell about twice as large, at one k-point. In gaps over 2 eV the levels moved by 0.3% of the gap on average, the relaxation energies by 1.5% of their mean and the barriers by 5% of theirs. In narrower gaps those were 1.3%, 7% and 27%, the last mostly in a few cases. Cross-sections typically moved under twofold, but at worst by over 10⁵ (in Ge). By the later, fuller set of those repeats, about one in nine distances between the minima, and one in seven Huang–Rhys factors, moved by 10% or more. Searching 26 crossings in all coordinates changed their barriers by about 20% of their mean, and lowered 5 by over 0.1 eV. In a small cell, VASP's HSE06 repeated 172 sums of the two relaxation energies to 0.3% of their mean in the wider gaps, and to 0.5% in the narrower. In one more it ended in another electronic state, and was 55% higher. A barrier that rests on an extended curve is rough. Searching 47 defects again, with three times the random moves, found a state that was over 0.1 eV lower at 5 of their 154 stable charges (3%), all in oxides.", "definitions": "Q is the mass-weighted distance along the straight line from the higher charge's minimum (x = 0) to the lower's (x = 1). A charge's relaxation energy is its energy at the other's structure above its own minimum. Its phonon energy is from the cell's curvature along Q about that minimum, and its Huang–Rhys factor counts the phonons in its relaxation. A barrier on the curves is the least classical energy at which the two states meet, with the carrier at its band's edge. Tunnelling or a crossing off the line can make a real activation energy far lower, and a repulsive centre's field adds to it. Marcus's is (released − λ)²/4λ, for the mean relaxation energy λ, where the two are within twofold. A capture is inverted if it releases more than the final charge's relaxation energy. Light's energies are vertical ones, between the level and that band's edge. They're given where they lie in the gap and both charges keep the carrier on the defect, and don't show that it glows. A width is at half height, for a Gaussian. It takes one vibration along the line for all those in the cell, and so is narrower than they would give wherever soft and stiff ones both take part. A cross-section is for direct capture by many phonons alone, into one final structure, and is the coefficient over √(3kT/m), with the density-of-states mass. It leaves out capture through excited or hydrogen-like states, other vibrations, Auger capture and light, so a real one can be far larger. The carrier is taken to be in its band, though many oxides trap holes by themselves. A host's atom between the sites, with an empty site beside it, has sometimes just swung aside by about 1 Å, with its bonds whole. A small v is a vacancy.", "notes_with_values_in_HSE06_unless_they_name_another_method": ["Some of these results are doubtful; see the notes after them."], "band_gap_eV": {"HSE06": 8.11, "DD-r²SCAN": 10.15, "HISS": 9.45, "r²SCAN": 7.15}, "level_above_valence_band_eV": {"HSE06": 2.77, "DD-r²SCAN": 3.86, "HISS": 3.37, "r²SCAN": 2.05}, "distance_between_the_minima_u½Å": {"HSE06": 2.3, "DD-r²SCAN": 2.29, "HISS": 2.29, "r²SCAN": 2.27}, "longest_move_of_an_atom_Å": {"HSE06": 0.24, "DD-r²SCAN": 0.24, "HISS": 0.24, "r²SCAN": 0.24}, "part_of_each_relaxation_energy_from_ions_beyond_the_cell_eV": 0.39, "states": [{"charge": 2, "net_spin_μB": 1, "structure_in_HSE06": "One Al lies between the sites, with 4 O at 1.72 to 2.10 Å and 1 P at 2.18 Å. One P lies 0.90 Å from a 4-fold site of O, with 1 O at 1.69 Å and 1 Al at 2.18 Å. A 6-fold site of Al is empty, 1.02 Å from the Al and 1.27 Å from the P. Those two atoms are 2.18 Å apart.", "relaxation_energy_eV": {"HSE06": 1.39, "DD-r²SCAN": 1.5, "HISS": 1.5, "r²SCAN": 1.32}, "phonon_energy_meV": {"HSE06": 42, "DD-r²SCAN": 44, "HISS": 44, "r²SCAN": 41}, "Huang_Rhys_factor": {"HSE06": 27.0, "DD-r²SCAN": 28.0, "HISS": 29.0, "r²SCAN": 26.0}}, {"charge": 1, "net_spin_μB": 0, "structure_in_HSE06": "One P lies 0.72 Å from a 4-fold site of O, with 1 O at 1.78 Å and 3 Al at 2.14 to 2.22 Å. Of the host's other atoms, these have drawn apart: Al–O from 1.97 to 2.79 Å.", "relaxation_energy_eV": {"HSE06": 1.56, "DD-r²SCAN": 1.65, "HISS": 1.66, "r²SCAN": 1.51}, "phonon_energy_meV": {"HSE06": 43, "DD-r²SCAN": 44, "HISS": 45, "r²SCAN": 42}, "Huang_Rhys_factor": {"HSE06": 31.0, "DD-r²SCAN": 32.0, "HISS": 32.0, "r²SCAN": 30.0}}], "electron_capture": {"reaction": "P_O(+2) + e⁻ → P_O(+1)", "centre": "attractive", "energy_released_eV": {"HSE06": 5.34, "DD-r²SCAN": 6.29, "HISS": 6.08, "r²SCAN": 5.1}, "barrier_on_the_curves_eV": {"DD-r²SCAN": "over 2.5", "HISS": "over 2.5"}, "Marcus's_barrier_eV": {"HSE06": "over 2.5", "DD-r²SCAN": "over 2.5", "HISS": "over 2.5", "r²SCAN": 2.4}, "emitted_light_eV": {"HSE06": 3.78, "DD-r²SCAN": 4.64, "HISS": 4.42, "r²SCAN": 3.59}, "its_width_at_0_K_eV": {"HSE06": 0.73, "DD-r²SCAN": 0.75, "HISS": 0.75, "r²SCAN": 0.72}, "absorbed_light_that_frees_the_carrier_eV": {"HSE06": 6.73, "DD-r²SCAN": 7.79, "HISS": 7.58, "r²SCAN": 6.42}, "doubts_on_the_cross_section": "In HSE06 the capture releases over three times its relaxation energy, where one vibration gives far too little, and other routes usually take over. An attractive centre often captures much faster through its hydrogen-like states.", "direct_multiphonon_cross_section_at_300_K_cm²": {"HSE06": "under 1e-24", "DD-r²SCAN": "under 1e-24", "HISS": "under 1e-24", "r²SCAN": "under 1e-24"}, "in_HSE06": {"coupling_eV_per_u½Å": 0.01, "coupling_taken_at": "P_O(+1)", "Sommerfeld_factor_at_300_K": 20.0}}, "hole_capture": {"reaction": "P_O(+1) + h⁺ → P_O(+2)", "centre": "repulsive", "energy_released_eV": {"HSE06": 2.77, "DD-r²SCAN": 3.86, "HISS": 3.37, "r²SCAN": 2.05}, "barrier_rests_on_an_extended_curve_in": "HSE06, DD-r²SCAN and HISS", "Marcus's_barrier_eV": {"HSE06": 0.28, "DD-r²SCAN": 0.83, "HISS": 0.51, "r²SCAN": 0.07}, "emitted_light_eV": {"HSE06": 1.38, "DD-r²SCAN": 2.36, "HISS": 1.87, "r²SCAN": 0.73}, "its_width_at_0_K_eV": {"HSE06": 0.64, "DD-r²SCAN": 0.67, "HISS": 0.67}, "absorbed_light_that_frees_the_carrier_eV": {"HSE06": 4.34, "DD-r²SCAN": 5.51, "HISS": 5.02, "r²SCAN": 3.56}, "doubts_on_the_cross_section": "With the coupling at P_O(+1) instead, HSE06 gives 2.8e-23 cm².", "direct_multiphonon_cross_section_at_300_K_cm²": {"HSE06": 3e-22, "DD-r²SCAN": "under 1e-24", "HISS": 1.7e-24, "r²SCAN": 8.1e-20}, "in_HSE06": {"coupling_eV_per_u½Å": 0.0079, "coupling_taken_at": "P_O(+2)", "Sommerfeld_factor_at_300_K": 0.0013, "coefficient_at_300_K_cm³_per_s": 2.4e-15, "cross_section_cm²": {"150 K": 1.9e-23, "450 K": 1.9e-21}, "its_activation_energy_near_300_K_eV": 0.11}}, "agreement_between_methods": {"the_level_lies": {"in the gap's lower half": "HSE06, DD-r²SCAN, HISS and r²SCAN"}, "the_lower_barrier_on_the_curves_is": {"the hole's": "HSE06, DD-r²SCAN, HISS and r²SCAN"}, "the_electron's_capture_is": {"inverted": "HSE06, DD-r²SCAN, HISS and r²SCAN"}, "the_hole's_capture_is": {"inverted": "HSE06, DD-r²SCAN, HISS and r²SCAN"}, "range_of_λ_among_the_hybrids_as_percent_of_its_mean": 7}, "atoms_in_HSE06": {"orbital_that_takes_the_carrier": "By Löwdin's projections at x = 0.5 and one k-point, which can make like atoms differ, it has 52% on P1 (mostly p), 12% on O6 (mostly p), 6% on O7 (mostly p), 5% on Al2 (mostly p) and 5% on Al3 (mostly p), and 1% on the half of the atoms that is furthest from the defect.", "bonds_and_near_distances_that_change_most_Å_from_+2_to_+1": ["Al1–O5 2.102 → 2.420", "Al4–P1 2.974 → 2.786", "Al3–P1 2.367 → 2.215", "O8–Al2 1.991 → 2.118", "Al2–P1 2.340 → 2.223", "O1–P1 1.694 → 1.784"], "columns": "atom | place at x = 0, in Å from the defect's middle | move to x = 1, in Å | moments at x = 0 and 1, in μB | Bader charges likewise", "nearest_atoms": ["P1 | 0.41 1.06 0.00 | 0.11 0.16 -0.12 | 0.46 0.00 | -0.17 -0.84", "Al1 | -0.48 -0.92 -0.19 | 0.14 0.19 0.07 | 0.01 0.00 | 2.52 2.51", "O1 | -0.57 1.30 1.37 | 0.02 0.02 -0.05 | 0.02 0.00 | -1.64 -1.61", "O2 | 0.88 -1.85 -0.67 | -0.03 0.01 0.00 | 0.00 0.00 | -1.73 -1.74", "O3 | -1.90 -0.09 -0.72 | 0.05 -0.01 0.01 | 0.01 0.00 | -1.73 -1.74", "O4 | -0.64 -1.47 1.50 | 0.00 0.01 -0.01 | 0.00 0.00 | -1.72 -1.73", "O5 | -1.38 -2.77 -0.63 | -0.01 -0.08 -0.02 | 0.00 0.00 | -1.73 -1.72", "O6 | 1.65 -0.10 1.68 | 0.02 -0.09 0.07 | 0.13 0.00 | -1.62 -1.70", "Al2 | 2.59 1.22 0.82 | -0.07 -0.09 0.02 | 0.07 0.00 | 2.56 2.55", "Al3 | -0.03 2.75 -1.59 | -0.05 0.01 0.00 | 0.07 0.00 | 2.55 2.54", "O7 | -1.67 2.50 -0.70 | -0.08 0.04 -0.04 | 0.07 0.00 | -1.69 -1.72", "Al4 | 2.56 1.25 -2.04 | -0.01 0.02 0.03 | 0.01 0.00 | 2.57 2.57", "O8 | 3.14 2.45 -0.64 | 0.03 0.02 -0.02 | 0.01 0.00 | -1.73 -1.73"]}, "curves_in_HSE06": {"columns": "x | Q in u½Å | the cell's energy in eV above its own minimum, of P_O(+2) | of P_O(+1). Brackets mark a point that the curve leaves out, as one charge's electrons are changing their state there or before it, and a dash one that wasn't obtained.", "points": ["-1.04 | -2.39 | 1.429 | 5.110", "-0.71 | -1.62 | 0.621 | 3.498", "-0.36 | -0.83 | 0.154 | 2.188", "0.00 | 0.00 | 0.000 | 1.167", "0.25 | 0.57 | 0.068 | 0.652", "0.50 | 1.15 | 0.265 | 0.289", "0.75 | 1.72 | 0.579 | 0.072", "1.00 | 2.30 | 0.998 | 0.000", "1.35 | 3.10 | 1.724 | 0.139", "1.72 | 3.97 | (2.640) | 0.601", "2.11 | 4.84 | – | 1.400", "2.51 | 5.77 | – | 2.601"]}, "host_crystal": {"primitive_cell_Å": ["-4.7596 0.0000 0.0000", "2.3798 -4.1219 0.0000", "-2.3798 1.3740 4.3321"], "supercell_matrix": [[-2, -3, -1], [0, 2, -1], [3, 0, -1]], "nearest_image_Å": 12.7, "means_over_directions_in_r²SCAN": {"optical_permittivity": 3.1, "static_permittivity": 10.1, "mean_longitudinal_optical_phonon_meV": 108}, "masses_of_one_band_and_valley_in_HSE06": {"electron": {"density_of_states": 0.38, "harmonic_mean": 0.38}, "hole": {"density_of_states": 2.1, "harmonic_mean": 0.9}}}, "notes_on_the_results": {"notes_with_values_in_HSE06_unless_they_name_another_method": ["P_O(+2) is never the lowest charge (a negative U), by at least 0.73 eV: +3 and +1 are equal at 3.47 eV from the valence band's edge.", "This P_O(+1) lies 0.04 eV above the lowest that was found at that charge. The level between the two charges' lowest states is at 2.74 eV from the valence band's edge."]}, "run_times": ["HSE06 relaxation and search for lower electronic states in our DFT code, 3 runs (190 atoms): 18 to 20 s each on one H100.", "HSE06 in our DFT code: both charges' relaxations, the points of both curves, and the searches for lower electronic states (190 atoms): 134 s on one H100.", "HSE06 relaxation of the perfect supercell, and band edges in the primitive cell, in our DFT code (190 atoms): 22 s on one H200.", "HSE06 electron–phonon couplings with the band edges in our DFT code (190 atoms): 105 s on one H100.", "DD-r²SCAN in our DFT code: both charges' relaxations, the points of both curves, and the searches for lower electronic states (190 atoms): 182 s on one H100.", "DD-r²SCAN relaxation of the perfect supercell, and band edges in the primitive cell, in our DFT code (190 atoms): 14 s on one H200.", "HISS in our DFT code: both charges' relaxations, the points of both curves, and the searches for lower electronic states (190 atoms): 175 s on one H100.", "HISS relaxation of the perfect supercell, and band edges in the primitive cell, in our DFT code (190 atoms): 28 s on one H200.", "r²SCAN in our DFT code: both charges' relaxations, the points of both curves, and the searches for lower electronic states (190 atoms): 2,278 s on 32 vCPUs (Intel Xeon).", "r²SCAN relaxation of the perfect supercell, and band edges in the primitive cell, in our DFT code (190 atoms): 12 s on 32 vCPUs (AMD EPYC)."]}